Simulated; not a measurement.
{"formula": "Sr3Mn2O6", "space_group": "R-3c", "property": "infrared spectrum", "method": {"name": "r²SCAN+U (U = 1.7 eV on Mn), from the harmonic vibrations at Γ and the Born charges, with those charges from Berry phases, and with the electronic permittivity in HSE06", "program": "dft", "known_error": "In our tests of r²SCAN on 200 measured infrared and Raman lines of 41 crystals, half of the frequencies were within 1.6% and nine in ten within 7%, soft ones worst, but no intensity was compared with a measurement; none of those tests was on a magnet."}, "notes": ["In our tests HSE06's electronic permittivity was 5% below the measured one in MnO, and 7 to 25% below PBEsol+U's in four oxides.", "By symmetry, the optical modes are 4A1g + 10Eg, seen in Raman spectra alone; 6A2u + 11Eu, seen in infrared spectra alone; and 5A1u + 6A2g, seen in neither.", "Only a few kinds of bond are examined in naming a mode's motion, so it may also stretch others.", "The lines are at their harmonic, transverse frequencies. Stability away from Γ wasn't calculated. Intensities are areas, averaged over directions and for a mole of the formula as it's written. A relative one has the largest as 100, and is null where symmetry forbids the line. Brackets give the direction of the field that is absorbed. Only the main shares of the kinetic energy are given.", "The remaining notes are on the crystal's structure and ground state.", "In our tests on oxides, the gap in r²SCAN with a U missed measured ones by 0.5 eV on average, and was about as often too wide as too narrow.", "r²SCAN+U can choose the wrong magnetic order, or give one to a crystal that really has none."], "caution": "Some of these results are doubtful; see the notes after them.", "values": {"infrared_active_lines": 17, "strongest_line_cm-1": 458, "its_intensity_km_per_mol": 1348, "total_intensity_km_per_mol": 7901, "highest_polar_longitudinal_frequency_cm-1": 627, "lines": [{"frequency_cm-1": 120, "symmetry": "A2g", "relative_intensity": null, "raman_active": false, "kinetic_energy": "Sr 97%"}, {"frequency_cm-1": 122, "symmetry": "Eu (⊥ c)", "relative_intensity": 0, "raman_active": false, "kinetic_energy": "Sr 97%"}, {"frequency_cm-1": 124, "symmetry": "A1g", "relative_intensity": null, "raman_active": true, "kinetic_energy": "Sr 99%"}, {"frequency_cm-1": 125, "symmetry": "Eg", "relative_intensity": null, "raman_active": true, "kinetic_energy": "Sr 62%, Mn 34%"}, {"frequency_cm-1": 126, "symmetry": "A2u (∥ c)", "relative_intensity": 0, "raman_active": false, "kinetic_energy": "Sr 86%"}, {"frequency_cm-1": 138, "symmetry": "Eg", "relative_intensity": null, "raman_active": true, "kinetic_energy": "Sr 76%, Mn 18%"}, {"frequency_cm-1": 155, "symmetry": "A2u (∥ c)", "relative_intensity": 0, "raman_active": false, "kinetic_energy": "Sr 50%, Mn 45%"}, {"frequency_cm-1": 159, "symmetry": "Eu (⊥ c)", "relative_intensity": 0, "raman_active": false, "kinetic_energy": "Sr 51%, Mn 43%"}, {"frequency_cm-1": 166, "symmetry": "Eg", "relative_intensity": null, "raman_active": true, "kinetic_energy": "Sr 86%"}, {"frequency_cm-1": 167, "symmetry": "A1u", "relative_intensity": null, "raman_active": false, "kinetic_energy": "Sr 94%"}, {"frequency_cm-1": 177, "symmetry": "A2g", "relative_intensity": null, "raman_active": false, "kinetic_energy": "Sr 85%"}, {"frequency_cm-1": 180, "symmetry": "Eu (⊥ c)", "relative_intensity": 9, "raman_active": false, "kinetic_energy": "Mn 61%, Sr 33%"}, {"frequency_cm-1": 209, "symmetry": "Eu (⊥ c)", "relative_intensity": 51, "raman_active": false, "kinetic_energy": "O 45%, Mn 39%, Sr 15%"}, {"frequency_cm-1": 209, "symmetry": "Eg", "relative_intensity": null, "raman_active": true, "kinetic_energy": "Sr 71%, Mn 21%"}, {"frequency_cm-1": 210, "symmetry": "A2g", "relative_intensity": null, "raman_active": false, "kinetic_energy": "O 97%"}, {"frequency_cm-1": 221, "symmetry": "Eu (⊥ c)", "relative_intensity": 63, "raman_active": false, "kinetic_energy": "Sr 44%, O 35%, Mn 21%"}, {"frequency_cm-1": 229, "symmetry": "A1g", "relative_intensity": null, "raman_active": true, "kinetic_energy": "O 99%"}, {"frequency_cm-1": 243, "symmetry": "Eg", "relative_intensity": null, "raman_active": true, "kinetic_energy": "O 94%", "motion": "stretches Mn–O"}, {"frequency_cm-1": 255, "symmetry": "A2g", "relative_intensity": null, "raman_active": false, "kinetic_energy": "Mn 76%, Sr 17%"}, {"frequency_cm-1": 264, "symmetry": "A1u", "relative_intensity": null, "raman_active": false, "kinetic_energy": "Mn 54%, O 41%"}, {"frequency_cm-1": 267, "symmetry": "A2u (∥ c)", "relative_intensity": 41, "raman_active": false, "kinetic_energy": "O 83%"}, {"frequency_cm-1": 271, "symmetry": "Eg", "relative_intensity": null, "raman_active": true, "kinetic_energy": "O 85%", "motion": "stretches Mn–O"}, {"frequency_cm-1": 281, "symmetry": "A2u (∥ c)", "relative_intensity": 91, "raman_active": false, "kinetic_energy": "O 60%, Mn 36%", "motion": "stretches Mn–O"}, {"frequency_cm-1": 303, "symmetry": "A1u", "relative_intensity": null, "raman_active": false, "kinetic_energy": "O 98%"}, {"frequency_cm-1": 328, "symmetry": "Eu (⊥ c)", "relative_intensity": 0, "raman_active": false, "kinetic_energy": "O 98%", "motion": "stretches Mn–O"}, {"frequency_cm-1": 367, "symmetry": "Eu (⊥ c)", "relative_intensity": 0, "raman_active": false, "kinetic_energy": "O 97%", "motion": "stretches Mn–O"}, {"frequency_cm-1": 395, "symmetry": "Eg", "relative_intensity": null, "raman_active": true, "kinetic_energy": "O 100%"}, {"frequency_cm-1": 407, "symmetry": "Eu (⊥ c)", "relative_intensity": 4, "raman_active": false, "kinetic_energy": "O 81%, Mn 18%"}, {"frequency_cm-1": 419, "symmetry": "A2g", "relative_intensity": null, "raman_active": false, "kinetic_energy": "O 95%", "motion": "stretches Mn–O"}, {"frequency_cm-1": 421, "symmetry": "Eg", "relative_intensity": null, "raman_active": true, "kinetic_energy": "O 100%"}, {"frequency_cm-1": 424, "symmetry": "A2u (∥ c)", "relative_intensity": 69, "raman_active": false, "kinetic_energy": "Mn 58%, O 42%"}, {"frequency_cm-1": 431, "symmetry": "Eu (⊥ c)", "relative_intensity": 58, "raman_active": false, "kinetic_energy": "O 71%, Mn 29%"}, {"frequency_cm-1": 458, "symmetry": "Eu (⊥ c)", "relative_intensity": 100, "raman_active": false, "kinetic_energy": "O 62%, Mn 38%", "motion": "stretches Mn–O"}, {"frequency_cm-1": 477, "symmetry": "Eg", "relative_intensity": null, "raman_active": true, "kinetic_energy": "O 100%", "motion": "stretches Mn–O"}, {"frequency_cm-1": 477, "symmetry": "A2u (∥ c)", "relative_intensity": 41, "raman_active": false, "kinetic_energy": "O 85%", "motion": "stretches Mn–O"}, {"frequency_cm-1": 489, "symmetry": "A1g", "relative_intensity": null, "raman_active": true, "kinetic_energy": "O 100%", "motion": "stretches Mn–O"}, {"frequency_cm-1": 509, "symmetry": "Eg", "relative_intensity": null, "raman_active": true, "kinetic_energy": "O 99%", "motion": "stretches Mn–O"}, {"frequency_cm-1": 511, "symmetry": "A1u", "relative_intensity": null, "raman_active": false, "kinetic_energy": "O 61%, Mn 39%", "motion": "stretches Mn–O"}, {"frequency_cm-1": 522, "symmetry": "A1u", "relative_intensity": null, "raman_active": false, "kinetic_energy": "O 99%", "motion": "stretches Mn–O"}, {"frequency_cm-1": 523, "symmetry": "Eu (⊥ c)", "relative_intensity": 55, "raman_active": false, "kinetic_energy": "O 76%, Mn 22%", "motion": "stretches Mn–O"}, {"frequency_cm-1": 606, "symmetry": "A2g", "relative_intensity": null, "raman_active": false, "kinetic_energy": "O 99%", "motion": "stretches Mn–O"}, {"frequency_cm-1": 616, "symmetry": "A1g", "relative_intensity": null, "raman_active": true, "kinetic_energy": "O 100%", "motion": "stretches Mn–O"}]}, "structure": {"cell": {"a": 9.598, "c": 10.99}, "sites": [["Sr", "18e", 0.3626, 0, 0.25], ["Mn", "6a", 0, 0, 0.25], ["Mn", "6b", 0, 0, 0], ["O", "36f", 0.0198, 0.1696, 0.394]], "relaxed_in": "r²SCAN+U (U = 1.7 eV on Mn)", "starting_structure": "a guess, made by putting other elements into another crystal's structure, and relaxing or resizing it with learned potentials"}, "ground_state": {"method": "r²SCAN+U", "program": "dft", "energy_above_hull_meV_per_atom": 4, "magnetic_order": "ferrimagnetic", "kind_of_order_is_decided_in_this_method": false}, "notes_on_the_results": {"notes": ["The second strongest line, at 281 cm⁻¹, is 91% as strong as the strongest, so a small error could make them change places.", "The Born charges, as means over directions and each element's atoms, are 2.60 for Sr, 2.88 for Mn and −2.26 for O. A line's dipole needn't follow from the mean Born charges, since their principal values run from 1.30 to 4.47 for Mn and from −3.24 to −1.56 for O.", "The remaining notes are on the crystal's structure and ground state.", "The magnetic order is undecided, since the lowest states are too close to rank with confidence."]}, "run_times": {"this_property": ["r²SCAN+U finite-difference Γ-point phonons with their ground state (22 atoms, 54 k-points, spin-polarised): 4.4 min on 16 vCPUs (Intel Xeon).", "r²SCAN+U single point with Berry-phase polarisation, 13 runs (22 atoms, 5×5×5 k-mesh, spin-polarised): 9 to 75 s each on 16 vCPUs (Intel Xeon), summing to 9.9 min.", "HSE06 single point (22 atoms, 3×3×3 k-mesh, spin-polarised): 57 s on 16 vCPUs (Intel Xeon).", "HSE06 DFPT permittivity and Born charges with their ground state (22 atoms, 3×3×3 k-mesh, further k-points of its own for the field's response, spin-polarised): 6.2 min on 32 vCPUs (Intel Xeon).", "Together these used 7.4 vCPU-hours."]}}